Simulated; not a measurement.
{"title": "an adsorbed NbBr taking Br from the terrace, and leaving as NbBr₂, on Nb(110) with 4 Br on the cell's terrace", "sort": "a metal adatom's uptake of a ligand, and its desorption", "process": "chemical etching, by neutral molecules or atoms in a vacuum, with no ions, light or solvent", "equation": "*NbBr + *Br → NbBr₂(g)", "notation": "A star marks an atom or group that is bound to the metal, and (g) one molecule in the gas. The adatom is written with every ligand that touches it, whether or not that also touches the terrace.", "surface": "Nb(110), with one Nb adatom as *NbBr, and 4 further Br on the terrace in each cell (3.3 per nm²). A learned potential relaxed 240 arrangements, and DFT 3 of the lowest that have just those ligands on the adatom, a further Br near it and a whole terrace. The lowest that kept those ligands and the terrace in DFT began the search for paths. But the energies count from a form that r²SCAN+rVV10 puts about 0.16 eV lower. It came from a later check, which compared the minima that DFT had already met with any new ones that a learned potential proposed and DFT relaxed, with the further Br at any distance. Another may be lower still.", "series": [{"series": "A metal's adatom takes a ligand from the terrace and desorbs (the element that it takes: Br; the atoms of that element that it already has: 1; its other ligands, which are O atoms: 0; the atoms of that element on the cell's terrace: 4)", "what_changes": "the metal and its face", "here": "Nb on Nb(110)"}, {"series": "A metal's adatom takes a ligand from the terrace and desorbs (the metal and its face: Nb on Nb(110); the atoms of that element that it already has: 1; its other ligands, which are O atoms: 0; the atoms of that element on the cell's terrace: 4)", "what_changes": "the element that it takes", "here": "Br"}, {"series": "A metal's adatom takes a ligand from the terrace and desorbs (the metal and its face: Nb on Nb(110); the element that it takes: Br; its other ligands, which are O atoms: 0; the atoms of that element on the cell's terrace: 4)", "what_changes": "the atoms of that element that it already has", "here": 1}, {"series": "A metal's adatom takes a ligand from the terrace and desorbs (the metal and its face: Nb on Nb(110); the element that it takes: Br; the atoms of that element that it already has: 1; its other ligands, which are O atoms: 0)", "what_changes": "the atoms of that element on the cell's terrace", "here": 4}], "method": {"slab": "The slab was cut from the bulk crystal, with 4 atomic layers. The lowest 2 are held at the bulk's places. For this record DFT relaxed all but the 32 held atoms of the slab's 70 (Nb₆₅Br₅), in a periodic cell of 11.41 by 11.41 Å at 109° (1.23 nm²) that is 22.5 Å high.", "dft": "Plane-wave PAW DFT, with a cutoff of 510 eV (around which the plane waves fade out), a 3×3 mesh of k-points centred on Γ, Gaussian smearing of 0.2 eV and a dipole correction. Each gas is one molecule in a box, at the same cutoff. Structures were converged on r²SCAN+rVV10's own forces, to 0.03 eV/Å unless a doubt says otherwise, by our optimiser, in which a learned potential only chooses the next point. Each energy is then a single point with a search for lower electronic states, magnetic ones included. The values in rev-vdW-DF2 and RPBE are such single points on r²SCAN+rVV10's structures, and not those methods' own minima or saddles. RPBE has no dispersion term, so can put a state that dispersion binds, as it does a large adsorbed molecule, far too high.", "search": "Paths were searched with the potential PET-MAD (PET-MAD-S 1.6, learned from r²SCAN without spin), with D3(BJ) added. From 6 choices of reacting atoms it relaxed 380 poses with the bonds half made, tried to climb from 7 of them to saddles, and drove the bonds from 40 other starts, and found 45 paths, repeats included. The choices were of these sorts: with Br pulled along the terrace; with Br pulled off the terrace. 5 of the lowest paths were then tried in DFT. Each saddle has a negative curvature in DFT, and was followed down on both sides. A lower path, or another reaction altogether, may exist. Beside those counts, a second search from 46 new starts, with another learned potential, offered DFT two further paths. The path from those searches leaves out a move of over 1 Å on the terrace. So a learned potential tried 113 hops, turns and uptakes, in search of a whole route, with any minima that the terrace's symmetry or an exchange of like atoms relates taken as one. DFT sized 3 routes, by a few steps of relaxation at new minima, and across the proposed modes of new saddles. The record gives the best that DFT then followed, with each saddle converged and followed down on both sides. ", "zero_point_terms": "They are harmonic, from the vibrations of 8 atoms at and around the reacting bonds, with all the others held.", "warnings": "The optimiser's points go through the program's interface for dynamics, which can warn of a trajectory's energy whenever the search jumps to an unrelated structure. A real change of electronic state at a given structure shows against its single point, and is then listed as a doubt."}, "known_errors": ["This sort of step hasn't been checked against measurements. In a related check of 14 measured bonds of H, O, Cl and I atoms to metals, r²SCAN+rVV10 overbound by a mean 12% (28% in the four with a halogen), where RPBE erred by 5%.", "In 25 such steps whose site and path were searched again, from other seeds and harder, the barrier moved by a mean 0.09 eV (16%). It fell by 0.1 to 0.2 eV in four, and rose by 0.1 to 0.5 eV in six. ", "Energies are electronic ones, extrapolated to no smearing, with no zero-point, thermal or entropy terms and no spin–orbit coupling. They hold for this slab and coverage, and the slab's size wasn't varied for this case.", "The adatom stands for one that a step edge, an ion or earlier etching has supplied, and the cost of making it isn't included. Real metals often etch through a thicker reacted layer, or as dimers and trimers, which weren't calculated."], "doubts": ["The leaving molecule has an open shell, for which semilocal DFT without spin–orbit coupling is less sure. That bears only on the energies to the gas."], "reacting_bonds": {"mechanism_searched": "The adatom binds one more Br, which may also stay bound to the terrace. The path ends at the adsorbed NbBr₂, if that has a minimum, and the desorption is then given only as an energy.", "bonds_to_form": ["Nb65–Br67"], "bonds_free_to_break_or_stay": ["Nb50–Br67", "Nb51–Br67", "Nb62–Br67"]}, "outcome": "One saddle was found on the path. The step's largest rise is from the path's end to the products apart. At the path's end the new ligand is on 3 terrace atoms.", "values": [{"quantity": "barrier", "definition": "The energy of the saddle less that of the surface before the step.", "eV": {"r²SCAN+rVV10": 0.26, "rev-vdW-DF2": 0.22, "RPBE": 0.18}, "agreement": "The slab's 2 methods with dispersion span 0.04 eV, or 15% of r²SCAN+rVV10's value.", "zero_point_term_to_add_eV": {"r²SCAN+rVV10": -0.01}}, {"quantity": "reverse barrier", "definition": "The energy of the saddle less that of the path's end.", "eV": {"r²SCAN+rVV10": 0.29, "rev-vdW-DF2": 0.25, "RPBE": 0.22}, "agreement": "The slab's 2 methods with dispersion span 0.04 eV, or 14% of r²SCAN+rVV10's value.", "zero_point_term_to_add_eV": {"r²SCAN+rVV10": -0.01}}, {"quantity": "largest rise", "definition": "Each method's own largest rise from one state to a later one, between the reactants and the products, among the states that it calculated. In r²SCAN+rVV10 it's from the path's end to the products apart.", "eV": {"r²SCAN+rVV10": 5.58, "rev-vdW-DF2": 5.57, "RPBE": 3.87}, "agreement": "The slab's 2 methods with dispersion span 0.01 eV, or 0% of r²SCAN+rVV10's value.", "zero_point_term_to_add_eV": {"r²SCAN+rVV10": -0.04}}, {"quantity": "reaction energy", "definition": "The energy of the products apart less that of the surface before the step. It's negative where the step releases energy. The surface after is the lowest of 3 relaxed forms.", "eV": {"r²SCAN+rVV10": 5.55, "rev-vdW-DF2": 5.53, "RPBE": 3.82}, "agreement": "The slab's 2 methods with dispersion agree on the sign, and span 0.02 eV, or 0% of r²SCAN+rVV10's value. RPBE, without dispersion, has the same sign as r²SCAN+rVV10.", "zero_point_term_to_add_eV": {"r²SCAN+rVV10": -0.04}}, {"quantity": "reaction energy before anything leaves", "definition": "The energy of the path's end less that of the surface before the step. The path's end may not be the adsorbed product's lowest form.", "eV": {"r²SCAN+rVV10": -0.03, "rev-vdW-DF2": -0.03, "RPBE": -0.04}, "agreement": "The slab's 2 methods with dispersion agree on the sign, and span 0.00 eV.", "zero_point_term_to_add_eV": {"r²SCAN+rVV10": 0.0}}, {"quantity": "desorption energy of what leaves", "definition": "The energy of the products apart less that of the path's end. It includes the surface's relaxation afterwards, and no barrier to it was searched for. The path's end may not be the adsorbed product's lowest form.", "eV": {"r²SCAN+rVV10": 5.58, "rev-vdW-DF2": 5.57, "RPBE": 3.87}, "agreement": "The slab's 2 methods with dispersion agree on the sign, and span 0.01 eV, or 0% of r²SCAN+rVV10's value. RPBE, without dispersion, has the same sign as r²SCAN+rVV10.", "zero_point_term_to_add_eV": {"r²SCAN+rVV10": -0.04}}], "rate_constants": {"about": "log₁₀ of rates in s⁻¹ over one saddle at one site, by harmonic transition-state theory. Each takes its method's energies, and r²SCAN+rVV10's quantum vibrations of the atoms that the zero-point terms cover, with those under 50 cm⁻¹ raised to that. The spread is that of the methods with dispersion. It isn't the whole error, since tunnelling, other paths, anharmonic motion and the other atoms' entropy are left out. None is given where a barrier is too low for the theory, or from a molecule that the method binds by under 3kT. They haven't been checked against measurements, and aren't rates of growth or etching.", "tables": [{"of": "From the surface before the step over the saddle. The products lie above this saddle, so the whole step can be far slower.", "rates": [{"celsius": 25, "log10_per_second": {"r²SCAN+rVV10": 8.2, "rev-vdW-DF2": 8.8, "RPBE": 9.5}, "spread_in_decades": 0.6}, {"celsius": 250, "log10_per_second": {"r²SCAN+rVV10": 10.0, "rev-vdW-DF2": 10.4, "RPBE": 10.8}, "spread_in_decades": 0.4}, {"celsius": 600, "log10_per_second": {"r²SCAN+rVV10": 11.0, "rev-vdW-DF2": 11.3, "RPBE": 11.5}, "spread_in_decades": 0.3}]}, {"of": "Backwards from the path's end over the saddle.", "rates": [{"celsius": 25, "log10_per_second": {"r²SCAN+rVV10": 7.7, "rev-vdW-DF2": 8.4, "RPBE": 8.9}, "spread_in_decades": 0.7}, {"celsius": 250, "log10_per_second": {"r²SCAN+rVV10": 9.8, "rev-vdW-DF2": 10.2, "RPBE": 10.5}, "spread_in_decades": 0.4}, {"celsius": 600, "log10_per_second": {"r²SCAN+rVV10": 10.9, "rev-vdW-DF2": 11.2, "RPBE": 11.3}, "spread_in_decades": 0.3}]}]}, "notes": ["In the surface after the step the other adsorbed Br atoms are in the lowest arrangement that was relaxed for this record, so the energies to the gas include their rearranging.", "A separate search found no form of the adsorbed product that lies more than 0.05 eV below the path's end in r²SCAN+rVV10."], "states": {"about": "All of these are r²SCAN+rVV10's, unless a key names another method. An atom's number is its place in the cell, and a bonded neighbour is any atom within about 1.3 times the sum of the covalent radii, which at a saddle can be a mere contact. Energies count from the surface before the step, with any arriving gas far away. An imaginary wavenumber is from DFT's curvature along a direction that the optimiser's model gave, so its size is a lower limit. Atoms' moments are Hirshfeld's. Where a molecule has no bound empty level, its LUMO is a state of its box. A d band's centre is taken from 10 eV below the Fermi level to 5 eV above. The dipole is the whole cell's, and is positive where its positive end is on top.", "in_order": [{"state": "the surface before the step", "is": "a minimum", "energy_eV": 0.0, "lengths_Å": {"Nb65–Br67": 4.2, "Nb50–Br67": 2.81, "Nb51–Br67": 2.69, "Nb62–Br67": 2.71}, "bonded_neighbours_Å": {"Nb50": "11 Nb at 2.78 to 3.37, Br67 2.81", "Nb51": "10 Nb at 2.68 to 3.47, Br67 2.69", "Nb62": "Br67 2.71, 10 Nb at 2.74 to 3.47", "Nb65": "Nb54 2.39, Nb49 2.69, Nb50 2.82, Nb53 2.98, Br66 2.78", "Br67": "Nb51 2.69, Nb62 2.71, Nb50 2.81"}, "bader_charges_e": {"Nb50": 0.24, "Nb51": 0.05, "Nb62": 0.13, "Nb65": 0.11, "Br67": -0.68}, "work_function_eV": 3.85, "d_band_centres_from_the_fermi_level_eV": {"Nb50": 0.66, "Nb51": 0.59, "Nb62": 0.56, "Nb65": 0.51}, "dipole_e_Å": 0.59}, {"state": "the path's start", "is": "a minimum", "energy_eV": 0.0, "lengths_Å": {"Nb65–Br67": 4.2, "Nb50–Br67": 2.81, "Nb51–Br67": 2.69, "Nb62–Br67": 2.71}}, {"state": "the saddle", "is": "a saddle", "energy_eV": 0.26, "lengths_Å": {"Nb65–Br67": 2.88, "Nb50–Br67": 2.72, "Nb51–Br67": 2.84, "Nb62–Br67": 3.35}, "angles_deg": {"Nb50–Br67–Nb65": 55, "Nb51–Br67–Nb65": 110, "Nb62–Br67–Nb65": 100}, "imaginary_wavenumber_per_cm": 42, "bonded_neighbours_Å": {"Nb50": "11 Nb at 2.60 to 3.40, Br67 2.72", "Nb51": "10 Nb at 2.73 to 3.41, Br67 2.84", "Nb62": "10 Nb at 2.75 to 3.41, Br70 3.09", "Nb65": "Nb54 2.56, Nb50 2.60, Nb49 2.65, Nb53 3.48, Br66 2.80, Br67 2.88", "Br67": "Nb50 2.72, Nb51 2.84, Nb65 2.88"}, "bader_charges_e": {"Nb50": 0.2, "Nb51": 0.04, "Nb62": 0.1, "Nb65": 0.34, "Br67": -0.69}, "work_function_eV": 3.92, "dipole_e_Å": 0.54}, {"state": "the path's end", "is": "a minimum", "energy_eV": -0.03, "lengths_Å": {"Nb65–Br67": 2.78, "Nb50–Br67": 2.78, "Nb51–Br67": 2.87, "Nb62–Br67": 4.33}, "bonded_neighbours_Å": {"Nb50": "11 Nb at 2.73 to 3.42, Br67 2.78", "Nb51": "10 Nb at 2.73 to 3.37, Br67 2.87", "Nb62": "10 Nb at 2.74 to 3.37, Br70 3.22", "Nb65": "Nb54 2.45, Nb49 2.71, Nb50 2.73, Nb53 3.31, Br66 2.73, Br67 2.78", "Br67": "Nb50 2.78, Nb65 2.78, Nb55 2.81, Nb51 2.87"}, "bader_charges_e": {"Nb50": 0.18, "Nb51": 0.02, "Nb62": 0.01, "Nb65": 0.34, "Br67": -0.7}, "moments_muB": {"cell": 0.12, "Nb50": -0.01, "Nb51": -0.01, "Nb62": -0.01, "Nb65": 0.21, "Br67": 0.01}, "work_function_eV": 3.86, "dipole_e_Å": 0.58, "other_bonds_since_the_reactants": "Nb55–Br67 formed"}, {"state": "the surface after the step", "is": "a minimum", "bonded_neighbours_Å": {"Nb50": "10 Nb at 2.76 to 3.31, Br69 2.93", "Nb51": "Br70 2.67, 10 Nb at 2.76 to 3.50", "Nb62": "10 Nb at 2.78 to 3.36"}, "bader_charges_e": {"Nb50": 0.08, "Nb51": 0.1, "Nb62": -0.12}, "work_function_eV": 4.33, "dipole_e_Å": 0.26}, {"state": "the leaving gas", "is": "a molecule of NbBr₂", "lengths_Å": {"Nb65–Br67": 2.44}, "bonded_neighbours_Å": {"Nb65": "Br67 2.44, Br66 2.44", "Br67": "Nb65 2.44"}, "bader_charges_e": {"Nb65": 1.15, "Br67": -0.58}, "moments_muB": {"molecule": 3.0, "Nb65": 3.0}, "homo_lumo_gap_eV": {"r²SCAN+rVV10": 1.51}}]}, "structures": {"about": "Positions in Å of the reacting groups and the atoms that hold them, with the vacuum along +z. The minima and saddles are r²SCAN+rVV10's. The slab is periodic in its plane, so two bonded atoms may be printed a cell apart.", "the path's start": "Nb49 3.78 5.45 12.86; Nb50 2.84 8.06 12.99; Nb51 1.91 10.86 12.96; Nb52 4.78 2.61 12.95; Nb53 6.72 5.40 13.08; Nb54 5.73 8.12 12.70; Nb55 4.73 10.81 12.90; Nb62 -0.08 8.02 13.00; Nb65 4.87 7.09 14.69; Br66 4.97 4.34 15.08; Br67 1.27 9.23 15.00", "the saddle": "Nb49 3.74 5.46 12.84; Nb50 2.75 8.05 12.81; Nb51 1.88 10.84 13.00; Nb52 4.78 2.66 12.99; Nb53 6.72 5.43 13.05; Nb54 5.69 8.10 12.80; Nb55 4.77 10.78 12.93; Nb62 -0.11 8.08 13.01; Nb65 4.27 7.22 14.75; Br66 5.01 4.55 15.10; Br67 2.16 9.12 15.24", "the path's end": "Nb49 3.75 5.49 12.86; Nb50 2.73 8.07 12.92; Nb51 1.84 10.85 12.94; Nb52 4.76 2.67 12.97; Nb53 6.76 5.39 13.04; Nb54 5.74 8.09 12.72; Nb55 4.78 10.81 13.02; Nb62 -0.11 8.10 12.94; Nb65 4.62 7.26 14.73; Br66 5.03 4.58 15.09; Br67 3.30 9.67 15.12"}, "run_times": ["search for an adatom's site with the learned potential PET-MAD and D3(BJ), 2 runs (70 atoms): 255 to 577 s each on 16 vCPUs (AMD EPYC, Intel Xeon).", "r²SCAN+rVV10 relaxation, with the learned potential PET-MAD choosing the steps, 9 runs (67 to 70 atoms): 130 to 750 s each on 16 vCPUs (AMD EPYC, AMD EPYC 9755, Intel Xeon).", "r²SCAN+rVV10 single point, with a search for lower electronic states, 9 runs (67 to 70 atoms): 710 to 2,376 s each on 16 vCPUs (AMD EPYC, AMD EPYC 9755, Intel Xeon, Intel Xeon 6975P-C).", "r²SCAN+rVV10 relaxations of a molecule in the DFT code, from several shapes and spins (3 atoms): 1,539 s on 8 vCPUs (AMD EPYC).", "starts for a second search with the learned potential PET-MAD and D3(BJ), 2 runs (70 atoms): 161 to 278 s each on 8 vCPUs (AMD EPYC, Intel Xeon).", "searches for saddles and their ends with a learned potential, and not DFT, 7 runs (70 atoms): 10 to 102 s each on one shared H100.", "single points on a second search's paths with the learned potential PET-MAD and D3(BJ), 2 runs (70 atoms): 57 to 101 s each on 4 vCPUs (AMD EPYC, Intel Xeon).", "search for the step's paths with the learned potential PET-MAD and D3(BJ), 2 runs (70 atoms): 353 to 504 s each on 16 vCPUs (AMD EPYC).", "r²SCAN+rVV10 relaxation, with the learned potential PET-MAD choosing the steps, 6 runs (70 atoms): 544 to 1,288 s each on 32 vCPUs (AMD EPYC, AMD EPYC 9755, Intel Xeon).", "r²SCAN+rVV10 single point, with a search for lower electronic states, 8 runs (70 atoms): 380 to 1,904 s each on 32 vCPUs (AMD EPYC, AMD EPYC 9755, Intel Xeon).", "r²SCAN+rVV10 search for saddles and their ends in the DFT code, with the learned potential PET-MAD choosing the steps, 2 runs (70 atoms): 2,068 to 7,624 s each on 32 vCPUs (AMD EPYC, Intel Xeon).", "relaxations with the learned potential PET-MAD and D3(BJ) (67 atoms): 270 s on 8 vCPUs (AMD EPYC).", "r²SCAN+rVV10 relaxation of a molecule in the DFT code, with the learned potential PET-MAD choosing the steps, 2 runs (3 atoms): 60 to 142 s each on 8 vCPUs (AMD EPYC, Intel Xeon).", "r²SCAN+rVV10 single point of a molecule in the DFT code, with a search for lower electronic states, 2 runs (3 atoms): 48 to 57 s each on 8 vCPUs (AMD EPYC, Intel Xeon).", "rev-vdW-DF2 single point of a molecule in the DFT code, with a search for lower electronic states (3 atoms): 21 s on 8 vCPUs (AMD EPYC).", "RPBE single point of a molecule in the DFT code, with a search for lower electronic states (3 atoms): 19 s on 8 vCPUs (AMD EPYC).", "rev-vdW-DF2 single point, with a search for lower electronic states, 2 runs (70 atoms): 546 to 1,058 s each on 16 vCPUs (AMD EPYC 9755).", "RPBE single point, with a search for lower electronic states, 2 runs (70 atoms): 604 to 620 s each on 16 vCPUs (AMD EPYC 9755).", "rev-vdW-DF2 single points on 3 structures in the DFT code, with a search for lower electronic states (70 atoms): 1,096 s on 32 vCPUs (Intel Xeon).", "RPBE single points on 3 structures in the DFT code, with a search for lower electronic states (70 atoms): 392 s on 32 vCPUs (AMD EPYC).", "r²SCAN+rVV10 force constants by finite differences in the DFT code, 2 runs (67 to 70 atoms): 1,029 to 2,165 s each on 16 vCPUs (AMD EPYC, AMD EPYC 9755).", "r²SCAN+rVV10 force constants by finite differences in the DFT code, 4 runs (70 atoms): 1,758 to 5,227 s each on 32 vCPUs (AMD EPYC, AMD EPYC 9755).", "r²SCAN+rVV10 force constants by finite differences in the DFT code (3 atoms): 87 s on 8 vCPUs (AMD EPYC).", "relaxations with a learned potential, and not DFT (70 atoms): 1 s on one shared H100.", "r²SCAN+rVV10 rough relaxation of a proposed saddle across its mode in the DFT code, with the learned potential PET-MAD choosing the steps, 4 runs (70 atoms): 408 to 600 s each on 32 vCPUs (AMD EPYC, Intel Xeon).", "r²SCAN+rVV10 rough relaxation of a proposed minimum in the DFT code, with the learned potential PET-MAD choosing the steps (70 atoms): 606 s on 32 vCPUs (AMD EPYC).", "rev-vdW-DF2 single points on 2 structures in the DFT code, with a search for lower electronic states (70 atoms): 535 s on 32 vCPUs (AMD EPYC 9755).", "RPBE single points on 2 structures in the DFT code, with a search for lower electronic states (70 atoms): 537 s on 32 vCPUs (AMD EPYC 9755)."]}